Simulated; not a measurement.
{"formula": "Cs2MgGe3Se8", "space_group": "P2_12_12_1", "property": "the gap and the moments in a hybrid functional", "method": {"name": "a hybrid functional, starting from the crystal as relaxed in r²SCAN+rVV10", "program": "dft", "settings": {"hybrid": "r2SCAN0"}, "run_in": "r²SCAN0", "as_run": ["The DFT code calculated the crystal as relaxed in r²SCAN+rVV10, with no atom moved, in r²SCAN0, which has 25% exact exchange at every range, with the rest of exchange and correlation from r²SCAN."], "in_general": "Bands and any moments are made self-consistent in the hybrid from the ground state's magnetic order, with atoms held and without spin–orbit coupling. The less a crystal screens, the more exact exchange it needs. In our tests against 125 nonmagnetic solids' measured gaps, HSE06 was mostly nearer where PBE0 gave under 5 eV, which averaged 0.5 too wide. PBE0 was nearer above. Beyond 6.5 eV both fell short. The DFT code gives the levels and the moments, and our own scripts find the band edges among them."}, "notes": ["The DFT code calculated the crystal as relaxed in r²SCAN+rVV10, with no atom moved, in r²SCAN0, which has 25% exact exchange at every range, with the rest of exchange and correlation from r²SCAN."], "structure": {"cell": {"a": 7.677, "b": 12.608, "c": 17.796}, "sites": [["Cs", "4a", 0.2292, 0.1865, 0.3487], ["Cs", "4a", 0.243, 0.122, 0.947], ["Mg", "4a", 0.0151, 0.0013, 0.6531], ["Ge", "4a", 0.0136, 0.5252, 0.3459], ["Ge", "4a", 0.2363, 0.5527, 0.6767], ["Ge", "4a", 0.241, 0.5614, 0.0168], ["Se", "4a", -0.0026, 0.4007, 0.4496], ["Se", "4a", 0.0066, 0.9105, 0.2632], ["Se", "4a", 0.0074, 0.1247, 0.7679], ["Se", "4a", 0.0145, 0.1226, 0.5361], ["Se", "4a", 0.2203, 0.3688, 0.6409], ["Se", "4a", 0.2321, 0.1324, 0.151], ["Se", "4a", 0.2342, 0.3774, 0.0512], ["Se", "4a", 0.2397, 0.3703, 0.8427]], "relaxed_in": "r²SCAN+rVV10", "starting_structure": "a measured one from the Crystallography Open Database"}, "values": {"band_gap_by_r²SCAN0_in_eV": 3.36}, "notes_on_the_results": {"notes": ["Band gap (r²SCAN0): 3.36 eV, direct, at Γ. r²SCAN+rVV10's own gap is 1.88 eV, and direct."]}, "run_times": {"this_calculation": ["r²SCAN0 single point with band energies (56 atoms, 4 k-points, bands at 3 k-points): 6.7 min on 32 vCPUs (AMD EPYC)."]}}